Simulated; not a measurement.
{"material": "monolayer SnS₂ on TiN(110)", "family": "contacts to monolayer semiconductors", "design": {"channel": "SnS2", "contact": "TiN", "face": "(110)"}, "system": "monolayer SnS₂ on TiN(110)", "channel": "SnS₂", "contact": "TiN", "contact_structure": "rock salt", "contact_face": "(110)", "method": "One unstrained sheet on a slab of the contact, relaxed in r²SCAN+rVV10 by our DFT code, with 0.1 eV of Gaussian smearing, from a structure that the learned potential PET-MAD had chosen and relaxed. The free sheet's HSE06 band edges, with spin–orbit shifts from r²SCAN in VASP, are placed by the electrostatic potential at the sheet's innermost atoms. The values are the cells' weighted mean.", "check_against_measurements": {"summary": "Against published spectra of 18 monolayers on clean conductors (such as those of Bruix et al.), hole barriers were 0.20 eV off (root mean square, and 0.64 at worst), and the change from one channel to another 0.13 eV off, while three monolayer transistors' electron barriers (Xing et al. and Liu et al.) were 0.16 to 0.63 eV under the calculated ones. The change from one contact to another is much less sure: in those spectra it was 0.23 eV off, no better than predicting no change (0.20), and in devices, mostly of thicker flakes that were calculated as one sheet, it was 0.34 eV off against 0.42, a gain that rests on one laboratory's series, with only 5 of 14 large calculated changes measured at half their size or more. One more measured contact gave no result, as its relaxation didn't settle. A later comparison, with one spectrum each of MoSSe, WSSe, PtTe₂, phosphorene, arsenene and PbI₂ (such as that of Sakano et al.), was worse: their hole barriers were 0.38 eV off (0.73 for phosphorene), and a change of channel 0.41 eV, against 0.73 for predicting none. Beyond those, only the dichalcogenides of Mo and W, PtSe₂, InSe and GaSe were compared. The other properties, the metallic compounds and most of the other contacts weren't.", "properties": {"electron barrier": {"bar": "missed, with an error of 0.23 eV in a change of contact in spectra, against 0.20 for predicting no change, though it met the bar in devices and, over all the spectra, for a change of channel", "least_change_taken_as_resolved": "0.45 eV"}, "hole barrier": {"bar": "missed, with an error of 0.23 eV in a change of contact in spectra, against 0.20 for predicting no change, though it met the bar in devices and, over all the spectra, for a change of channel", "least_change_taken_as_resolved": "0.45 eV"}}, "failed": {"a barrier's change between two contacts, against spectra": "an error in a change of 0.23 eV, against a bar of 0.40 and 0.20 for predicting no change, though it beat that against devices"}}, "limits": "This is an ideal, clean and static contact to an undoped sheet, unlike a metal that is evaporated straight onto one. The free sheet's edges are moved rigidly, which leaves out the contact's screening of the gap and the mixing of their states. Barriers read from transistors can be far lower. Only pure Fe, Co and Ni have spin, and no charge density wave is looked for, though a contact's free top layer can relax into one. The sheet can shift one thin slab's work function by up to about 0.3 eV.", "caution": "Some of these results are doubtful; see the notes after them.", "definitions": "The electron barrier is the sheet's conduction edge less the Fermi level, and the hole barrier the Fermi level less its valence edge. The spacing is between the two facing planes of atoms. The work of separation parts the two without letting either relax.", "free_sheet": {"structure": "1T", "lattice_A": [3.655, 3.655], "ionisation_energy_eV": 7.399, "electron_affinity_eV": 4.935}, "values": {"electron_barrier_eV": 0.407, "hole_barrier_eV": 2.056, "work_function_of_slab_underside_eV": 3.105, "vacuum_level_change_on_adding_sheet_eV": 2.414, "rigid_work_of_separation_J_per_m2": 4.94, "spacing_between_outer_planes_A": 2.333}, "cells": [{"contact_thickness": "6 planes", "contact_strains": [0.0327, -0.0316], "area_A2": 138.85, "weight": 0.5, "values": {"electron_barrier_eV": 0.422, "hole_barrier_eV": 2.042, "work_function_of_slab_underside_eV": 3.079, "vacuum_level_change_on_adding_sheet_eV": 2.444, "rigid_work_of_separation_J_per_m2": 4.757, "spacing_between_outer_planes_A": 2.354}, "largest_force_eV_per_A": 0.031, "structure_from_learned_potential": {"cell_A": [[-0.0, 12.662, 0.0], [-10.966, -6.331, 0.0], [0.0, 0.0, 28.119]], "symbols": ["Sn", "S", "S", "Sn", "S", "S", "Sn", "S", "S", "Sn", "S", "S", "Sn", "S", "S", "Sn", "S", "S", "Sn", "S", "S", "Sn", "S", "S", "Sn", "S", "S", "Sn", "S", "S", "Sn", "S", "S", "Sn", "S", "S", "Ti", "Ti", "Ti", "Ti", "Ti", "Ti", "Ti", "Ti", "Ti", "Ti", "Ti", "N", "N", "N", "N", "N", "N", "N", "N", "N", "N", "N", "Ti", "Ti", "Ti", "Ti", "Ti", "Ti", "Ti", "Ti", "Ti", "Ti", "Ti", "N", "N", "N", "N", "N", "N", "N", "N", "N", "N", "N", "Ti", "Ti", "Ti", "Ti", "Ti", "Ti", "Ti", "Ti", "Ti", "Ti", "Ti", "N", "N", "N", "N", "N", "N", "N", "N", "N", "N", "N", "Ti", "Ti", "Ti", "Ti", "Ti", "Ti", "Ti", "Ti", "Ti", "Ti", "Ti", "N", "N", "N", "N", "N", "N", "N", "N", "N", "N", "N", "Ti", "Ti", "Ti", "Ti", "Ti", "Ti", "Ti", "Ti", "Ti", "Ti", "Ti", "N", "N", "N", "N", "N", "N", "N", "N", "N", "N", "N", "Ti", "Ti", "Ti", "Ti", "Ti", "Ti", "Ti", "Ti", "Ti", "Ti", "Ti", "N", "N", "N", "N", "N", "N", "N", "N", "N", "N", "N"], "positions_A": [[-9.464, -2.685, 18.831], [-9.039, -0.094, 19.45], [-8.687, -2.103, 16.343], [-5.67, -2.164, 18.091], [-5.28, -0.147, 19.836], [-3.819, -1.612, 16.226], [-7.021, 1.061, 18.552], [-7.134, 2.868, 20.336], [-5.778, 0.78, 16.341], [-8.843, 4.297, 18.69], [-8.62, 5.969, 21.119], [-6.325, 5.293, 17.674], [-3.289, 0.997, 18.554], [-3.202, 3.241, 19.978], [-1.02, 1.196, 16.334], [-5.3, 4.367, 19.672], [-5.133, 6.545, 20.674], [-3.244, 3.582, 16.378], [-7.184, 7.136, 19.35], [-7.249, 9.497, 20.027], [-6.716, 8.094, 16.366], [0.391, 0.881, 20.388], [0.226, 3.165, 20.998], [1.482, 1.119, 18.157], [-1.422, 4.17, 18.087], [-1.717, 6.387, 19.271], [-0.27, 6.007, 16.211], [-3.592, 7.405, 17.734], [-3.646, 9.446, 19.294], [-1.747, 8.712, 16.345], [0.225, 7.54, 18.105], [-0.01, 9.375, 19.72], [2.569, 8.807, 16.546], [-1.65, 10.833, 18.273], [-1.736, 12.463, 20.52], [0.835, 11.371, 16.277], [-0.035, -0.018, 14.561], [-1.984, 2.277, 14.592], [-4.973, -0.585, 14.499], [-7.961, -3.452, 14.619], [-1.009, 7.447, 14.43], [-3.923, 4.578, 14.354], [-7.028, 1.707, 14.591], [-9.892, -1.165, 14.501], [-2.988, 9.81, 14.488], [-6.018, 7.006, 14.441], [-9.038, 4.004, 14.595], [-4.464, 8.355, 14.29], [-6.45, -1.988, 14.283], [-9.447, -4.882, 14.308], [-1.488, 11.231, 14.245], [-5.497, 3.178, 14.302], [-8.474, 0.282, 14.283], [-0.505, 3.727, 14.277], [-3.484, 0.885, 14.26], [-7.475, 5.47, 14.327], [-10.483, 2.555, 14.263], [-2.522, 6.032, 14.279], [-8.499, 6.608, 13.063], [-10.45, -3.75, 13.064], [-2.486, -0.274, 13.016], [-5.483, 9.523, 13.028], [-9.468, 1.44, 13.016], [-1.456, 4.879, 13.013], [-4.516, 2.018, 13.039], [-7.455, -0.868, 13.019], [-0.499, 10.066, 13.017], [-3.5, 7.199, 13.019], [-6.505, 4.318, 13.082], [-1.997, 8.626, 12.971], [-3.985, -1.714, 12.983], [-6.965, 8.044, 13.03], [-9.96, 5.161, 13.014], [-3.0, 3.467, 12.995], [-5.999, 0.595, 12.998], [-8.95, -2.325, 12.998], [-1.0, 1.165, 13.003], [-4.996, 5.759, 13.015], [-7.978, 2.874, 13.008], [0.014, 6.319, 12.97], [-5.981, 6.906, 11.45], [-7.975, -3.453, 11.45], [0.0, 12.662, 11.45], [-2.991, 9.784, 11.45], [-6.978, 1.727, 11.45], [-9.969, -1.151, 11.45], [-1.994, 2.302, 11.45], [-4.984, -0.576, 11.45], [-8.972, 4.029, 11.45], [-0.997, 7.482, 11.45], [-3.988, 4.604, 11.45], [-10.467, 2.59, 11.444], [-1.495, 11.223, 11.444], [-4.486, 8.345, 11.444], [-7.477, 5.468, 11.444], [-0.498, 3.741, 11.444], [-3.489, 0.863, 11.444], [-6.48, -2.014, 11.444], [-9.47, -4.892, 11.444], [-2.492, 6.043, 11.444], [-5.483, 3.166, 11.444], [-8.473, 0.288, 11.444], [-3.489, 7.194, 9.941], [-5.483, -3.166, 9.941], [-8.473, 6.619, 9.941], [-0.498, 10.072, 9.941], [-4.486, 2.014, 9.941], [-7.477, -0.863, 9.941], [-10.467, -3.741, 9.941], [-2.492, -0.288, 9.941], [-6.48, 4.317, 9.941], [-9.47, 1.439, 9.941], [-1.495, 4.892, 9.941], [-7.975, 2.878, 9.979], [-9.969, 5.18, 9.979], [-1.994, 8.633, 9.979], [-4.984, 5.756, 9.979], [-8.972, -2.302, 9.979], [-0.997, 1.151, 9.979], [-3.988, -1.727, 9.979], [-6.978, 8.058, 9.979], [-10.966, 0.0, 9.979], [-2.991, 3.453, 9.979], [-5.981, 0.576, 9.979], [-0.997, 7.482, 8.407], [-2.991, 9.784, 8.407], [-5.981, 6.906, 8.407], [-8.972, 4.029, 8.407], [-1.994, 2.302, 8.407], [-4.984, -0.576, 8.407], [-7.975, -3.453, 8.407], [0.0, 0.0, 8.407], [-3.988, 4.604, 8.407], [-6.978, 1.727, 8.407], [-9.969, -1.151, 8.407], [-5.483, 3.166, 8.44], [-7.477, 5.468, 8.44], [-10.467, 2.59, 8.44], [-2.492, 6.043, 8.44], [-6.48, -2.014, 8.44], [-9.47, -4.892, 8.44], [-1.495, 11.223, 8.44], [-4.486, 8.345, 8.44], [-8.473, 0.288, 8.44], [-0.498, 3.741, 8.44], [-3.489, 0.863, 8.44], [-9.47, 1.439, 7.164], [-0.498, 10.072, 7.164], [-3.489, 7.194, 7.164], [-6.48, 4.317, 7.164], [-10.467, -3.741, 7.164], [-2.492, -0.288, 7.164], [-5.483, 9.496, 7.164], [-8.473, 6.619, 7.164], [-1.495, 4.892, 7.164], [-4.486, 2.014, 7.164], [-7.477, -0.863, 7.164], [-2.991, 3.453, 7.0], [-4.984, 5.756, 7.0], [-7.975, 2.878, 7.0], [0.0, 6.331, 7.0], [-3.988, -1.727, 7.0], [-6.978, 8.058, 7.0], [-9.969, 5.18, 7.0], [-1.994, 8.633, 7.0], [-5.981, 0.576, 7.0], [-8.972, -2.302, 7.0], [-0.997, 1.151, 7.0]]}, "structure_after_dft": {"cell_A": [[-0.0, 12.662, 0.0], [-10.966, -6.331, 0.0], [0.0, 0.0, 28.119]], "symbols": ["Sn", "S", "S", "Sn", "S", "S", "Sn", "S", "S", "Sn", "S", "S", "Sn", "S", "S", "Sn", "S", "S", "Sn", "S", "S", "Sn", "S", "S", "Sn", "S", "S", "Sn", "S", "S", "Sn", "S", "S", "Sn", "S", "S", "Ti", "Ti", "Ti", "Ti", "Ti", "Ti", "Ti", "Ti", "Ti", "Ti", "Ti", "N", "N", "N", "N", "N", "N", "N", "N", "N", "N", "N", "Ti", "Ti", "Ti", "Ti", "Ti", "Ti", "Ti", "Ti", "Ti", "Ti", "Ti", "N", "N", "N", "N", "N", "N", "N", "N", "N", "N", "N", "Ti", "Ti", "Ti", "Ti", "Ti", "Ti", "Ti", "Ti", "Ti", "Ti", "Ti", "N", "N", "N", "N", "N", "N", "N", "N", "N", "N", "N", "Ti", "Ti", "Ti", "Ti", "Ti", "Ti", "Ti", "Ti", "Ti", "Ti", "Ti", "N", "N", "N", "N", "N", "N", "N", "N", "N", "N", "N", "Ti", "Ti", "Ti", "Ti", "Ti", "Ti", "Ti", "Ti", "Ti", "Ti", "Ti", "N", "N", "N", "N", "N", "N", "N", "N", "N", "N", "N", "Ti", "Ti", "Ti", "Ti", "Ti", "Ti", "Ti", "Ti", "Ti", "Ti", "Ti", "N", "N", "N", "N", "N", "N", "N", "N", "N", "N", "N"], "positions_A": [[-9.492, -2.909, 19.03], [-9.097, -0.258, 19.519], [-8.783, -2.215, 16.332], [-5.883, -2.463, 17.979], [-5.379, -0.318, 19.707], [-3.942, -1.656, 16.25], [-7.128, 0.934, 18.517], [-7.238, 2.692, 20.324], [-5.838, 0.854, 16.307], [-8.945, 4.253, 18.681], [-9.048, 5.863, 21.713], [-6.246, 5.689, 18.362], [-3.352, 0.87, 18.582], [-3.273, 3.114, 20.034], [-1.008, 1.201, 16.313], [-5.353, 4.271, 20.138], [-5.517, 6.02, 21.76], [-3.289, 3.507, 16.325], [-7.329, 6.946, 20.302], [-7.261, 9.367, 20.295], [-6.856, 7.97, 16.305], [0.141, 0.769, 20.631], [0.067, 3.101, 21.132], [1.443, 0.902, 18.543], [-1.476, 3.984, 18.057], [-1.953, 6.24, 19.108], [-0.326, 5.963, 16.214], [-3.689, 7.137, 17.312], [-3.912, 8.984, 19.09], [-1.804, 8.698, 16.284], [0.178, 7.343, 18.191], [-0.078, 9.225, 19.707], [2.304, 8.577, 16.937], [-1.887, 10.562, 18.343], [-1.986, 12.344, 20.613], [0.921, 11.346, 16.256], [-0.036, 0.032, 14.548], [-1.981, 2.252, 14.53], [-4.968, -0.552, 14.496], [-7.98, -3.47, 14.565], [-1.001, 7.456, 14.396], [-3.911, 4.575, 14.339], [-6.954, 1.664, 14.418], [-9.872, -1.212, 14.5], [-3.004, 9.821, 14.475], [-6.038, 7.011, 14.403], [-9.073, 4.095, 14.427], [-4.468, 8.358, 14.239], [-6.457, -1.999, 14.225], [-9.463, -4.89, 14.234], [-1.503, 11.228, 14.207], [-5.501, 3.17, 14.249], [-8.471, 0.281, 14.251], [-0.499, 3.724, 14.226], [-3.491, 0.87, 14.209], [-7.477, 5.466, 14.265], [-10.469, 2.569, 14.224], [-2.516, 6.038, 14.245], [-8.494, 6.621, 13.004], [-10.459, -3.744, 13.012], [-2.49, -0.284, 12.991], [-5.488, 9.522, 13.0], [-9.476, 1.432, 13.016], [-1.455, 4.871, 12.993], [-4.491, 2.019, 12.988], [-7.459, -0.878, 12.998], [-0.521, 10.068, 12.979], [-3.488, 7.205, 13.0], [-6.491, 4.323, 13.07], [-1.999, 8.631, 12.944], [-3.988, -1.716, 12.95], [-6.969, 8.055, 12.964], [-9.97, 5.168, 12.968], [-2.995, 3.467, 12.956], [-5.993, 0.587, 12.953], [-8.959, -2.317, 12.959], [-1.0, 1.156, 12.974], [-4.992, 5.757, 12.954], [-7.979, 2.876, 12.959], [0.018, 6.32, 12.945], [-5.981, 6.906, 11.452], [-7.975, -3.453, 11.452], [0.0, 12.662, 11.452], [-2.991, 9.784, 11.452], [-6.978, 1.727, 11.452], [-9.969, -1.151, 11.452], [-1.994, 2.302, 11.452], [-4.984, -0.576, 11.452], [-8.972, 4.029, 11.452], [-0.997, 7.482, 11.452], [-3.988, 4.604, 11.452], [-10.467, 2.59, 11.403], [-1.495, 11.223, 11.403], [-4.486, 8.345, 11.403], [-7.477, 5.468, 11.403], [-0.498, 3.741, 11.403], [-3.489, 0.863, 11.403], [-6.48, -2.014, 11.403], [-9.47, -4.892, 11.403], [-2.492, 6.043, 11.403], [-5.483, 3.166, 11.403], [-8.473, 0.288, 11.403], [-3.489, 7.194, 9.909], [-5.483, -3.166, 9.909], [-8.473, 6.619, 9.909], [-0.498, 10.072, 9.909], [-4.486, 2.014, 9.909], [-7.477, -0.863, 9.909], [-10.467, -3.741, 9.909], [-2.492, -0.288, 9.909], [-6.48, 4.317, 9.909], [-9.47, 1.439, 9.909], [-1.495, 4.892, 9.909], [-7.975, 2.878, 9.948], [-9.969, 5.18, 9.948], [-1.994, 8.633, 9.948], [-4.984, 5.756, 9.948], [-8.972, -2.302, 9.948], [-0.997, 1.151, 9.948], [-3.988, -1.727, 9.948], [-6.978, 8.058, 9.948], [-10.966, 0.0, 9.948], [-2.991, 3.453, 9.948], [-5.981, 0.576, 9.948], [-0.997, 7.482, 8.35], [-2.991, 9.784, 8.35], [-5.981, 6.906, 8.35], [-8.972, 4.029, 8.35], [-1.994, 2.302, 8.35], [-4.984, -0.576, 8.35], [-7.975, -3.453, 8.35], [0.0, 0.0, 8.35], [-3.988, 4.604, 8.35], [-6.978, 1.727, 8.35], [-9.969, -1.151, 8.35], [-5.483, 3.166, 8.418], [-7.477, 5.468, 8.418], [-10.467, 2.59, 8.418], [-2.492, 6.043, 8.418], [-6.48, -2.014, 8.418], [-9.47, -4.892, 8.418], [-1.495, 11.223, 8.418], [-4.486, 8.345, 8.418], [-8.473, 0.288, 8.418], [-0.498, 3.741, 8.418], [-3.489, 0.863, 8.418], [-9.47, 1.439, 7.124], [-0.498, 10.072, 7.124], [-3.489, 7.194, 7.124], [-6.48, 4.317, 7.124], [-10.467, -3.741, 7.124], [-2.492, -0.288, 7.124], [-5.483, 9.496, 7.124], [-8.473, 6.619, 7.124], [-1.495, 4.892, 7.124], [-4.486, 2.014, 7.124], [-7.477, -0.863, 7.124], [-2.991, 3.453, 6.976], [-4.984, 5.756, 6.976], [-7.975, 2.878, 6.976], [0.0, 6.331, 6.976], [-3.988, -1.727, 6.976], [-6.978, 8.058, 6.976], [-9.969, 5.18, 6.976], [-1.994, 8.633, 6.976], [-5.981, 0.576, 6.976], [-8.972, -2.302, 6.976], [-0.997, 1.151, 6.976]]}}, {"contact_thickness": "7 planes", "contact_strains": [0.0327, -0.0316], "area_A2": 138.85, "weight": 0.5, "values": {"electron_barrier_eV": 0.393, "hole_barrier_eV": 2.071, "work_function_of_slab_underside_eV": 3.131, "vacuum_level_change_on_adding_sheet_eV": 2.384, "rigid_work_of_separation_J_per_m2": 5.123, "spacing_between_outer_planes_A": 2.313}, "largest_force_eV_per_A": 0.026, "structure_from_learned_potential": {"cell_A": [[-0.0, 12.662, 0.0], [-10.966, -6.331, 0.0], [0.0, 0.0, 29.867]], "symbols": ["Sn", "S", "S", "Sn", "S", "S", "Sn", "S", "S", "Sn", "S", "S", "Sn", "S", "S", "Sn", "S", "S", "Sn", "S", "S", "Sn", "S", "S", "Sn", "S", "S", "Sn", "S", "S", "Sn", "S", "S", "Sn", "S", "S", "Ti", "Ti", "Ti", "Ti", "Ti", "Ti", "Ti", "Ti", "Ti", "Ti", "Ti", "N", "N", "N", "N", "N", "N", "N", "N", "N", "N", "N", "Ti", "Ti", "Ti", "Ti", "Ti", "Ti", "Ti", "Ti", "Ti", "Ti", "Ti", "N", "N", "N", "N", "N", "N", "N", "N", "N", "N", "N", "Ti", "Ti", "Ti", "Ti", "Ti", "Ti", "Ti", "Ti", "Ti", "Ti", "Ti", "N", "N", "N", "N", "N", "N", "N", "N", "N", "N", "N", "Ti", "Ti", "Ti", "Ti", "Ti", "Ti", "Ti", "Ti", "Ti", "Ti", "Ti", "N", "N", "N", "N", "N", "N", "N", "N", "N", "N", "N", "Ti", "Ti", "Ti", "Ti", "Ti", "Ti", "Ti", "Ti", "Ti", "Ti", "Ti", "N", "N", "N", "N", "N", "N", "N", "N", "N", "N", "N", "Ti", "Ti", "Ti", "Ti", "Ti", "Ti", "Ti", "Ti", "Ti", "Ti", "Ti", "N", "N", "N", "N", "N", "N", "N", "N", "N", "N", "N", "Ti", "Ti", "Ti", "Ti", "Ti", "Ti", "Ti", "Ti", "Ti", "Ti", "Ti", "N", "N", "N", "N", "N", "N", "N", "N", "N", "N", "N"], "positions_A": [[-9.401, -2.789, 20.37], [-9.007, -0.167, 20.955], [-8.7, -2.137, 17.853], [-5.632, -2.226, 19.61], [-5.26, -0.182, 21.324], [-3.804, -1.598, 17.744], [-7.003, 1.032, 20.058], [-7.113, 2.816, 21.908], [-5.789, 0.758, 17.823], [-8.852, 4.25, 20.274], [-8.647, 5.891, 22.867], [-6.302, 5.425, 19.41], [-3.26, 0.914, 20.024], [-3.171, 3.12, 21.499], [-0.992, 1.224, 17.829], [-5.248, 4.307, 21.321], [-5.036, 6.409, 22.462], [-3.245, 3.591, 17.876], [-7.128, 7.019, 21.228], [-7.165, 9.423, 21.588], [-6.805, 8.022, 17.816], [0.422, 0.858, 22.033], [0.294, 3.166, 22.575], [1.567, 0.979, 19.841], [-1.396, 4.067, 19.621], [-1.71, 6.296, 20.814], [-0.294, 5.986, 17.712], [-3.54, 7.397, 19.284], [-3.621, 9.414, 20.892], [-1.74, 8.713, 17.863], [0.211, 7.464, 19.662], [-0.01, 9.302, 21.321], [2.648, 8.895, 17.996], [-1.627, 10.784, 19.904], [-1.721, 12.474, 22.084], [0.807, 11.367, 17.796], [-0.025, -0.005, 16.073], [-1.991, 2.274, 16.086], [-4.986, -0.61, 16.008], [-7.97, -3.469, 16.114], [-1.004, 7.446, 15.954], [-3.928, 4.567, 15.851], [-7.012, 1.716, 16.097], [-9.897, -1.165, 16.007], [-2.982, 9.804, 16.007], [-6.025, 7.011, 15.925], [-9.018, 4.013, 16.118], [-4.459, 8.363, 15.787], [-6.444, -1.986, 15.78], [-9.447, -4.888, 15.79], [-1.49, 11.23, 15.741], [-5.502, 3.16, 15.798], [-8.47, 0.275, 15.775], [-0.504, 3.724, 15.761], [-3.478, 0.885, 15.765], [-7.485, 5.45, 15.819], [-10.488, 2.549, 15.749], [-2.525, 6.035, 15.777], [-8.497, 6.598, 14.548], [-10.457, -3.747, 14.547], [-2.489, -0.272, 14.521], [-5.476, 9.521, 14.516], [-9.462, 1.438, 14.516], [-1.457, 4.883, 14.505], [-4.509, 2.003, 14.54], [-7.46, -0.863, 14.513], [-0.496, 10.065, 14.516], [-3.496, 7.204, 14.514], [-6.507, 4.306, 14.58], [-1.992, 8.629, 14.478], [-3.981, -1.721, 14.488], [-6.963, 8.045, 14.521], [-9.96, 5.165, 14.51], [-3.001, 3.47, 14.492], [-5.99, 0.585, 14.504], [-8.954, -2.307, 14.5], [-0.996, 1.16, 14.5], [-4.996, 5.755, 14.512], [-7.98, 2.872, 14.503], [0.015, 6.323, 14.479], [-5.981, 6.906, 12.943], [-7.975, -3.453, 12.943], [0.0, 12.662, 12.943], [-2.991, 9.784, 12.943], [-6.978, 1.727, 12.943], [-9.969, -1.151, 12.943], [-1.994, 2.302, 12.943], [-4.984, -0.576, 12.943], [-8.972, 4.029, 12.943], [-0.997, 7.482, 12.943], [-3.988, 4.604, 12.943], [-10.467, 2.59, 12.939], [-1.495, 11.223, 12.939], [-4.486, 8.345, 12.939], [-7.477, 5.468, 12.939], [-0.498, 3.741, 12.939], [-3.489, 0.863, 12.939], [-6.48, -2.014, 12.939], [-9.47, -4.892, 12.939], [-2.492, 6.043, 12.939], [-5.483, 3.166, 12.939], [-8.473, 0.288, 12.939], [-3.489, 7.194, 11.452], [-5.483, -3.166, 11.452], [-8.473, 6.619, 11.452], [-0.498, 10.072, 11.452], [-4.486, 2.014, 11.452], [-7.477, -0.863, 11.452], [-10.467, -3.741, 11.452], [-2.492, -0.288, 11.452], [-6.48, 4.317, 11.452], [-9.47, 1.439, 11.452], [-1.495, 4.892, 11.452], [-7.975, 2.878, 11.455], [-9.969, 5.18, 11.455], [-1.994, 8.633, 11.455], [-4.984, 5.756, 11.455], [-8.972, -2.302, 11.455], [-0.997, 1.151, 11.455], [-3.988, -1.727, 11.455], [-6.978, 8.058, 11.455], [-10.966, 0.0, 11.455], [-2.991, 3.453, 11.455], [-5.981, 0.576, 11.455], [-0.997, 7.482, 9.952], [-2.991, 9.784, 9.952], [-5.981, 6.906, 9.952], [-8.972, 4.029, 9.952], [-1.994, 2.302, 9.952], [-4.984, -0.576, 9.952], [-7.975, -3.453, 9.952], [0.0, 0.0, 9.952], [-3.988, 4.604, 9.952], [-6.978, 1.727, 9.952], [-9.969, -1.151, 9.952], [-5.483, 3.166, 9.971], [-7.477, 5.468, 9.971], [-10.467, 2.59, 9.971], [-2.492, 6.043, 9.971], [-6.48, -2.014, 9.971], [-9.47, -4.892, 9.971], [-1.495, 11.223, 9.971], [-4.486, 8.345, 9.971], [-8.473, 0.288, 9.971], [-0.498, 3.741, 9.971], [-3.489, 0.863, 9.971], [-9.47, 1.439, 8.397], [-0.498, 10.072, 8.397], [-3.489, 7.194, 8.397], [-6.48, 4.317, 8.397], [-10.467, -3.741, 8.397], [-2.492, -0.288, 8.397], [-5.483, 9.496, 8.397], [-8.473, 6.619, 8.397], [-1.495, 4.892, 8.397], [-4.486, 2.014, 8.397], [-7.477, -0.863, 8.397], [-2.991, 3.453, 8.439], [-4.984, 5.756, 8.439], [-7.975, 2.878, 8.439], [0.0, 6.331, 8.439], [-3.988, -1.727, 8.439], [-6.978, 8.058, 8.439], [-9.969, 5.18, 8.439], [-1.994, 8.633, 8.439], [-5.981, 0.576, 8.439], [-8.972, -2.302, 8.439], [-0.997, 1.151, 8.439], [-6.978, 1.727, 7.164], [-8.972, 4.029, 7.164], [-0.997, 7.482, 7.164], [-3.988, 4.604, 7.164], [-7.975, -3.453, 7.164], [-10.966, -6.331, 7.164], [-2.991, 9.784, 7.164], [-5.981, 6.906, 7.164], [-9.969, -1.151, 7.164], [-1.994, 2.302, 7.164], [-4.984, -0.576, 7.164], [-0.498, 3.741, 7.0], [-2.492, 6.043, 7.0], [-5.483, 3.166, 7.0], [-8.473, 0.288, 7.0], [-1.495, 11.223, 7.0], [-4.486, 8.345, 7.0], [-7.477, 5.468, 7.0], [-10.467, 2.59, 7.0], [-3.489, 0.863, 7.0], [-6.48, -2.014, 7.0], [-9.47, -4.892, 7.0]]}, "structure_after_dft": {"cell_A": [[-0.0, 12.662, 0.0], [-10.966, -6.331, 0.0], [0.0, 0.0, 29.867]], "symbols": ["Sn", "S", "S", "Sn", "S", "S", "Sn", "S", "S", "Sn", "S", "S", "Sn", "S", "S", "Sn", "S", "S", "Sn", "S", "S", "Sn", "S", "S", "Sn", "S", "S", "Sn", "S", "S", "Sn", "S", "S", "Sn", "S", "S", "Ti", "Ti", "Ti", "Ti", "Ti", "Ti", "Ti", "Ti", "Ti", "Ti", "Ti", "N", "N", "N", "N", "N", "N", "N", "N", "N", "N", "N", "Ti", "Ti", "Ti", "Ti", "Ti", "Ti", "Ti", "Ti", "Ti", "Ti", "Ti", "N", "N", "N", "N", "N", "N", "N", "N", "N", "N", "N", "Ti", "Ti", "Ti", "Ti", "Ti", "Ti", "Ti", "Ti", "Ti", "Ti", "Ti", "N", "N", "N", "N", "N", "N", "N", "N", "N", "N", "N", "Ti", "Ti", "Ti", "Ti", "Ti", "Ti", "Ti", "Ti", "Ti", "Ti", "Ti", "N", "N", "N", "N", "N", "N", "N", "N", "N", "N", "N", "Ti", "Ti", "Ti", "Ti", "Ti", "Ti", "Ti", "Ti", "Ti", "Ti", "Ti", "N", "N", "N", "N", "N", "N", "N", "N", "N", "N", "N", "Ti", "Ti", "Ti", "Ti", "Ti", "Ti", "Ti", "Ti", "Ti", "Ti", "Ti", "N", "N", "N", "N", "N", "N", "N", "N", "N", "N", "N", "Ti", "Ti", "Ti", "Ti", "Ti", "Ti", "Ti", "Ti", "Ti", "Ti", "Ti", "N", "N", "N", "N", "N", "N", "N", "N", "N", "N", "N"], "positions_A": [[-9.62, -3.094, 20.901], [-9.542, -0.623, 21.573], [-8.887, -2.334, 17.859], [-5.958, -2.518, 19.585], [-5.47, -0.472, 21.321], [-4.028, -1.731, 17.75], [-7.379, 0.55, 19.931], [-7.351, 2.596, 21.648], [-5.749, 0.786, 17.776], [-8.761, 4.211, 19.941], [-9.032, 5.567, 23.275], [-6.262, 5.642, 19.952], [-3.489, 0.598, 20.174], [-3.364, 2.868, 21.577], [-1.01, 1.228, 17.805], [-5.433, 4.077, 21.669], [-5.51, 5.794, 23.345], [-3.326, 3.448, 17.813], [-7.337, 6.793, 21.977], [-7.295, 9.212, 21.97], [-6.884, 7.934, 17.81], [0.088, 0.404, 22.238], [-0.064, 2.696, 22.884], [1.411, 0.727, 20.172], [-1.625, 3.682, 19.658], [-2.346, 5.988, 20.568], [-0.212, 6.085, 17.796], [-3.892, 7.066, 18.633], [-3.977, 8.825, 20.504], [-1.953, 8.605, 17.746], [-0.115, 6.871, 20.116], [0.034, 9.068, 20.995], [2.867, 9.13, 17.83], [-1.884, 10.415, 19.77], [-2.035, 11.998, 22.168], [0.746, 11.322, 17.746], [-0.026, 0.032, 16.051], [-1.998, 2.256, 16.028], [-4.976, -0.544, 15.997], [-7.985, -3.465, 16.068], [-0.976, 7.464, 15.928], [-3.918, 4.583, 15.848], [-6.934, 1.753, 16.032], [-9.868, -1.229, 16.06], [-3.02, 9.809, 15.965], [-6.035, 7.009, 15.907], [-9.018, 4.027, 16.032], [-4.48, 8.348, 15.723], [-6.47, -2.008, 15.722], [-9.472, -4.9, 15.73], [-1.518, 11.212, 15.703], [-5.484, 3.18, 15.72], [-8.475, 0.273, 15.745], [-0.492, 3.734, 15.731], [-3.485, 0.873, 15.698], [-7.481, 5.468, 15.749], [-10.485, 2.559, 15.709], [-2.504, 6.037, 15.743], [-8.5, 6.604, 14.501], [-10.461, -3.744, 14.499], [-2.489, -0.289, 14.487], [-5.497, 9.524, 14.485], [-9.454, 1.418, 14.507], [-1.444, 4.876, 14.503], [-4.495, 2.016, 14.468], [-7.467, -0.862, 14.506], [-0.503, 10.069, 14.483], [-3.488, 7.195, 14.482], [-6.496, 4.334, 14.53], [-1.992, 8.622, 14.444], [-3.994, -1.717, 14.446], [-6.973, 8.048, 14.469], [-9.979, 5.175, 14.463], [-2.994, 3.473, 14.459], [-5.99, 0.593, 14.464], [-8.961, -2.312, 14.476], [-1.001, 1.154, 14.473], [-4.987, 5.758, 14.461], [-7.978, 2.88, 14.457], [0.018, 6.32, 14.45], [-5.981, 6.906, 12.945], [-7.975, -3.453, 12.945], [0.0, 12.662, 12.945], [-2.991, 9.784, 12.945], [-6.978, 1.727, 12.945], [-9.969, -1.151, 12.945], [-1.994, 2.302, 12.945], [-4.984, -0.576, 12.945], [-8.972, 4.029, 12.945], [-0.997, 7.482, 12.945], [-3.988, 4.604, 12.945], [-10.467, 2.59, 12.904], [-1.495, 11.223, 12.904], [-4.486, 8.345, 12.904], [-7.477, 5.468, 12.904], [-0.498, 3.741, 12.904], [-3.489, 0.863, 12.904], [-6.48, -2.014, 12.904], [-9.47, -4.892, 12.904], [-2.492, 6.043, 12.904], [-5.483, 3.166, 12.904], [-8.473, 0.288, 12.904], [-3.489, 7.194, 11.439], [-5.483, -3.166, 11.439], [-8.473, 6.619, 11.439], [-0.498, 10.072, 11.439], [-4.486, 2.014, 11.439], [-7.477, -0.863, 11.439], [-10.467, -3.741, 11.439], [-2.492, -0.288, 11.439], [-6.48, 4.317, 11.439], [-9.47, 1.439, 11.439], [-1.495, 4.892, 11.439], [-7.975, 2.878, 11.426], [-9.969, 5.18, 11.426], [-1.994, 8.633, 11.426], [-4.984, 5.756, 11.426], [-8.972, -2.302, 11.426], [-0.997, 1.151, 11.426], [-3.988, -1.727, 11.426], [-6.978, 8.058, 11.426], [-10.966, 0.0, 11.426], [-2.991, 3.453, 11.426], [-5.981, 0.576, 11.426], [-0.997, 7.482, 9.931], [-2.991, 9.784, 9.931], [-5.981, 6.906, 9.931], [-8.972, 4.029, 9.931], [-1.994, 2.302, 9.931], [-4.984, -0.576, 9.931], [-7.975, -3.453, 9.931], [0.0, 0.0, 9.931], [-3.988, 4.604, 9.931], [-6.978, 1.727, 9.931], [-9.969, -1.151, 9.931], [-5.483, 3.166, 9.954], [-7.477, 5.468, 9.954], [-10.467, 2.59, 9.954], [-2.492, 6.043, 9.954], [-6.48, -2.014, 9.954], [-9.47, -4.892, 9.954], [-1.495, 11.223, 9.954], [-4.486, 8.345, 9.954], [-8.473, 0.288, 9.954], [-0.498, 3.741, 9.954], [-3.489, 0.863, 9.954], [-9.47, 1.439, 8.351], [-0.498, 10.072, 8.351], [-3.489, 7.194, 8.351], [-6.48, 4.317, 8.351], [-10.467, -3.741, 8.351], [-2.492, -0.288, 8.351], [-5.483, 9.496, 8.351], [-8.473, 6.619, 8.351], [-1.495, 4.892, 8.351], [-4.486, 2.014, 8.351], [-7.477, -0.863, 8.351], [-2.991, 3.453, 8.425], [-4.984, 5.756, 8.425], [-7.975, 2.878, 8.425], [0.0, 6.331, 8.425], [-3.988, -1.727, 8.425], [-6.978, 8.058, 8.425], [-9.969, 5.18, 8.425], [-1.994, 8.633, 8.425], [-5.981, 0.576, 8.425], [-8.972, -2.302, 8.425], [-0.997, 1.151, 8.425], [-6.978, 1.727, 7.139], [-8.972, 4.029, 7.139], [-0.997, 7.482, 7.139], [-3.988, 4.604, 7.139], [-7.975, -3.453, 7.139], [-10.966, -6.331, 7.139], [-2.991, 9.784, 7.139], [-5.981, 6.906, 7.139], [-9.969, -1.151, 7.139], [-1.994, 2.302, 7.139], [-4.984, -0.576, 7.139], [-0.498, 3.741, 6.986], [-2.492, 6.043, 6.986], [-5.483, 3.166, 6.986], [-8.473, 0.288, 6.986], [-1.495, 11.223, 6.986], [-4.486, 8.345, 6.986], [-7.477, 5.468, 6.986], [-10.467, 2.59, 6.986], [-3.489, 0.863, 6.986], [-6.48, -2.014, 6.986], [-9.47, -4.892, 6.986]]}}], "notes_on_the_results": {"notes": ["in the first cell, the atoms of the sheet's lowest plane lie from 1.87 to 4.19 Å over the contact's top plane, and the barriers are means over places that differ by up to 0.48 eV", "in the second cell, the atoms of the sheet's lowest plane lie from 1.89 to 4.31 Å over the contact's top plane, and the barriers are means over places that differ by up to 0.60 eV", "a bond in the sheet has changed by over 10%, so the barriers only say where the free sheet's edges would lie"]}, "run_times": ["starting structure from the learned potential PET-MAD, 2 runs (168 to 190 atoms): 185 to 205 s each on 16 vCPUs (AMD EPYC).", "r²SCAN+rVV10 relaxation in our DFT code, 3 runs (168 to 190 atoms): 514 to 3,226 s each on 60 vCPUs (AMD EPYC).", "r²SCAN+rVV10 single point in our DFT code, 2 runs (168 to 190 atoms): 343 to 458 s each on 60 vCPUs (Intel Xeon).", "r²SCAN+rVV10 single points on the whole and its two parts in our DFT code, 2 runs (168 to 190 atoms): 256 to 380 s each on 60 vCPUs (AMD EPYC)."]}